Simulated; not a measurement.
{"formula": "BaSr3S4", "space_group": "Cmmm", "property": "dielectric response", "method": {"name": "r²SCAN perturbation theory for the field, and r²SCAN+rVV10 finite displacements for the vibrations, at 0 K", "program": "dft", "known_error": "In our tests against measurements, in r²SCAN, electronic permittivities of main-group and closed-shell compounds were typically 4% too high (65 crystals), and static ones under 20 were 4% off (85, mostly measured at room temperature)."}, "notes": ["The indices and the reflectance, at normal incidence, hold well below the gap and above the vibrations, and the polarisability is by Clausius and Mossotti's relation. A single permittivity is a mean over directions, and the single index and the reflectance follow from the mean electronic permittivity. The principal indices are listed lowest first, and the birefringence is their spread.", "Tensors have x along a and y in the plane of a and b, and a Born tensor is that of the atom at its site's listed position, with a row for each direction of the field. An element's sites are numbered in the structure's order.", "The listed frequencies are harmonic, at Γ and transverse, with each degenerate set given once. Stability away from Γ wasn't calculated.", "The remaining notes are on the crystal's structure and ground state.", "The gap in r²SCAN+rVV10 is typically 20 to 30% too narrow, by our tests."], "values": {"static_permittivity": 11.0, "electronic_permittivity": 4.34, "ionic_permittivity": 6.67, "refractive_index": 2.08, "principal_refractive_indices": [2.083, 2.084, 2.085], "birefringence": 0.002, "reflectance_below_the_gap": 0.124, "electronic_polarisability_Å3_per_formula_unit": 28.8, "static_permittivity_tensor": [[11.0, 0, 0], [0, 11.0, 0], [0, 0, 11.0]], "electronic_permittivity_tensor": [[4.35, 0, 0], [0, 4.34, 0], [0, 0, 4.34]], "born_charges_e": [{"site": "Ba", "mean": 2.56, "tensor": [[2.58, 0, 0], [0, 2.55, 0], [0, 0, 2.54]]}, {"site": "Sr1", "mean": 2.36, "tensor": [[2.35, 0, 0], [0, 2.36, 0], [0, 0, 2.38]]}, {"site": "Sr2", "mean": 2.37, "tensor": [[2.37, -0.01, 0], [-0.01, 2.38, 0], [0, 0, 2.36]]}, {"site": "S1", "mean": -2.43, "tensor": [[-2.46, 0, 0], [0, -2.37, 0], [0, 0, -2.46]]}, {"site": "S2", "mean": -2.4, "tensor": [[-2.37, 0, 0], [0, -2.45, 0], [0, 0, -2.37]]}], "infrared_active_frequencies_cm-1": [78, 79, 96, 101, 101, 128, 164, 165, 170, 174, 177, 199, 199, 221], "permittivity_that_each_adds": [0.01, 0.02, 0.02, 0.0, 0.03, 0.01, 0.83, 0.93, 1.61, 0.8, 1.06, 0.58, 0.56, 0.22], "other_optical_frequencies_cm-1": [98, 166, 170, 200, 204, 235, 257], "highest_polar_longitudinal_frequency_cm-1": 286}, "structure": {"cell": {"a": 8.655, "b": 12.23, "c": 4.321}, "sites": [["Ba", "2a", 0, 0, 0], ["Sr", "2b", 0.5, 0, 0], ["Sr", "4f", 0.25, 0.25, 0.5], ["S", "4h", 0.2598, 0, 0.5], ["S", "4i", 0, 0.2547, 0]], "relaxed_in": "r²SCAN+rVV10", "starting_structure": "a calculated one from the Alexandria database"}, "ground_state": {"method": "r²SCAN+rVV10", "program": "dft", "energy_above_hull_meV_per_atom": 16, "magnetic_order": "none"}, "notes_on_the_results": {"notes": ["Of the 6.67 that the ions add to the mean permittivity, 1.61 comes from the vibration at 170 cm⁻¹ (kinetic energy 75% S and 25% Sr), 1.06 from that at 177 cm⁻¹ (58% Sr and 41% S) and 0.93 from that at 165 cm⁻¹ (52% Sr, 37% S and 12% Ba). The lowest vibration that adds 0.1 or more is at 164 cm⁻¹ (48% Sr, 33% S and 19% Ba), and adds 0.83. The polar vibrations' mean frequency, weighted by what each adds and taken over inverse squares, is 175 cm⁻¹.", "The lowest optical vibration's kinetic energy is 48% Sr, 37% Ba and 15% S, and the highest one's 100% S.", "The structure's symmetry forbids piezoelectricity."]}, "run_times": {"this_property": ["r²SCAN+rVV10 finite-difference Γ-point phonons with their ground state (8 atoms, 80 k-points): 32 s on 16 vCPUs (AMD EPYC).", "r²SCAN DFPT permittivity and Born charges with their ground state (8 atoms, 80 k-points, further k-points of its own for the field's response): 8 s on 16 vCPUs (AMD EPYC).", "Together these used 11 vCPU-minutes."]}}